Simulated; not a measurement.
{"formula": "RuSi4P4", "space_group": "P1", "property": "Seebeck coefficient against doping and temperature", "of": {"carriers": "electrons"}, "method": {"name": "Boltzmann equation at a constant relaxation time, on r²SCAN's bands with spin–orbit coupling", "program": "The DFT code and BoltzTraP2 26.3.1"}, "notes": ["BoltzTraP2 interpolated the bands from 676 k-points that symmetry leaves distinct, and misses further points near the edges by about 5 meV.", "Each mass is that of one parabolic band with as many electrons and the same conductivity or Seebeck coefficient.", "The values without an axis are for grains of all orientations side by side. In so low a symmetry the axes are the conductivity's principal ones, which are found anew at each doping and temperature.", "While one sign of carrier conducts, the coefficient depends on how the relaxation time changes with energy, and not on its length. The second set of values has scattering in proportion to the density of states, which in doped crystals missed measurements by more, nearly always falling short, and sometimes had the wrong sign.", "Doping only moves the Fermi level in the static crystal's bands, which is crude at 10²¹ per cm³. Phonon drag and polarons are left out, and whether the crystal can be so doped or so heated isn't calculated.", "The remaining notes are on the crystal's structure and ground state.", "The gap in r²SCAN is typically 20 to 30% too narrow, by our tests."], "caution": "Some of these results are doubtful; see the notes after them.", "structure": {"cell": {"a": 4.952, "b": 5.652, "c": 6.181, "alpha": 85.5, "beta": 68.24, "gamma": 70.65}, "sites": [["Ru", "1a", 0, 0, 0], ["Si", "1a", 0.2375, 0.3455, 0.4333], ["Si", "1a", 0.3599, 0.5967, 0.8812], ["Si", "1a", 0.6713, 0.777, 0.2267], ["Si", "1a", 0.845, 0.974, 0.6902], ["P", "1a", 0.1609, 0.0181, 0.3199], ["P", "1a", 0.3425, 0.2297, 0.7592], ["P", "1a", 0.6209, 0.4132, 0.1237], ["P", "1a", 0.7677, 0.6447, 0.5643]], "relaxed_in": "r²SCAN", "starting_structure": "a calculated one from the Materials Project"}, "values": {"net_doping_per_cm3": [1e+18, 1e+19, 1e+20, 1e+21], "seebeck_coefficient_microvolt_per_K": {"300 K": [-488, -295, -134, -57], "600 K": [-617, -421, -238, -105], "900 K": [-696, -499, -307, -146]}, "seebeck_coefficient_with_scattering_by_density_of_states_microvolt_per_K": {"300 K": [-405, -216, -65, -7], "600 K": [-516, -320, -137, -24], "900 K": [-588, -390, -200, -54]}, "seebeck_coefficient_by_axis_microvolt_per_K": {"best conducting": {"300 K": [-496, -303, -140, -40], "600 K": [-613, -416, -229, -81], "900 K": [-679, -481, -288, -120]}, "second": {"300 K": [-472, -278, -110, -105], "600 K": [-588, -392, -210, -166], "900 K": [-678, -481, -292, -196]}, "third": {"300 K": [-496, -306, -185, -61], "600 K": [-729, -533, -350, -107], "900 K": [-792, -594, -396, -151]}}, "conductivity_over_relaxation_time_1e18_per_ohm_m_s": {"300 K": [0.065, 0.64, 5.8, 39], "600 K": [0.051, 0.51, 4.8, 35], "900 K": [0.041, 0.41, 3.9, 31]}, "conductivity_over_relaxation_time_by_axis_1e18_per_ohm_m_s": {"best conducting": {"300 K": [0.12, 1.2, 11, 72], "600 K": [0.098, 0.98, 9.3, 61], "900 K": [0.074, 0.74, 7.1, 51]}, "second": {"300 K": [0.063, 0.61, 5.0, 23], "600 K": [0.041, 0.4, 3.6, 24], "900 K": [0.029, 0.29, 2.7, 23]}, "third": {"300 K": [0.011, 0.11, 0.96, 21], "600 K": [0.014, 0.15, 1.6, 21], "900 K": [0.019, 0.19, 2.0, 20]}}, "undoped_seebeck_coefficient_microvolt_per_K": {"900 K": -429}, "undoped_seebeck_coefficient_with_scattering_by_density_of_states_microvolt_per_K": {"900 K": -646}, "undoped_seebeck_coefficient_by_axis_microvolt_per_K": {"best conducting": {"900 K": -670}, "second": {"900 K": -180}, "third": {"900 K": -138}}, "undoped_conductivity_over_relaxation_time_1e18_per_ohm_m_s": {"900 K": 0.00044}, "undoped_conductivity_over_relaxation_time_by_axis_1e18_per_ohm_m_s": {"best conducting": {"900 K": 0.00068}, "second": {"900 K": 0.00036}, "third": {"900 K": 0.00026}}, "undoped_carriers_of_each_sign_per_cm3": {"900 K": 7500000000000000.0}, "fermi_level_above_the_conduction_band_bottom_eV": {"300 K": [-0.08, -0.01, 0.07, 0.23], "600 K": [-0.23, -0.11, 0.03, 0.21], "900 K": [-0.41, -0.23, -0.05, 0.18]}, "conductivity_mass_in_electron_masses": {"300 K": [0.44, 0.44, 0.49, 0.73], "600 K": [0.55, 0.55, 0.59, 0.8], "900 K": [0.69, 0.7, 0.72, 0.9]}, "seebeck_mass_in_electron_masses": {"300 K": [0.96, 0.98, 1.1, 1.9], "600 K": [1.3, 1.3, 1.4, 1.9], "900 K": [1.6, 1.6, 1.7, 2.0]}, "highest_power_factor_over_relaxation_time_1e10_W_per_m_K2_s": {"300 K": 14, "600 K": 40, "900 K": 66}, "doping_at_that_power_factor_per_cm3": {"300 K": 6e+20, "600 K": 7e+20, "900 K": 1e+21}, "seebeck_coefficient_at_that_power_factor_microvolt_per_K": {"300 K": -74, "600 K": -122, "900 K": -146}, "with_a_coefficient_of_at_least_100_microvolt_per_K": {"highest_power_factor_over_relaxation_time_1e10_W_per_m_K2_s": {"300 K": 12}, "doping_at_that_power_factor_per_cm3": {"300 K": 2e+20}, "seebeck_coefficient_at_that_power_factor_microvolt_per_K": {"300 K": -100}}, "gap_of_these_bands_eV": 1.64}, "ground_state": {"method": "r²SCAN", "program": "dft", "energy_above_hull_meV_per_atom": 0, "magnetic_order": "none"}, "notes_on_the_results": {"notes": ["The bands have a gap of 1.64 eV, against a gap of 1.66 eV without spin–orbit coupling.", "Within 0.3 eV of their bottom, the conduction bands have minima at a point near k = (0.1, 0.38, 0.5) (2 valleys), at the zone-boundary point k = (0.5, 0, 0.5) (one valley, 0.15 eV higher), at the zone-boundary point k = (0, 0.5, 0) (one valley, 0.16 eV higher) and at a point near k = (0.13, 0.46, −0.46) (2 valleys, 0.24 eV higher). Here k is in the reciprocal axes of the conventional cell. Valleys with a barrier of under 15 meV between them count as one.", "The undoped values hang on the gap, and the coefficient above all on the assumption that electrons and holes have the same relaxation time. At 900 K they hold only for a perfect crystal, since a real one's defects can outnumber so few carriers. At 900 K the coefficient can be tens of μV/K off, since the sums count no state over 18 kT from the Fermi level. At 300 and 600 K the gap is too wide for the sums to give them.", "The highest power factor is sought among the dopings of 10¹⁷ to 10²¹ per cm³ that give the coefficient the carriers' own sign, and leave the Fermi level within 0.5 eV of the gap. At 900 K it is still rising at one of those limits. At 300 K its coefficient is under 100 μV/K in size, so the carriers' own conduction of heat would leave a poor thermoelectric."], "on_the_method": {"known_error": "In our only tests with gaps over 1 eV in r²SCAN, on three oxides and TiCoSb, whose gaps reach 2.2 eV, it fell short of all 14 measured coefficients, typically by a third."}}, "run_times": {"this_property": ["r²SCAN+SOC single point with band energies, 3 runs (9 atoms, 75 k-points): from 25 s (bands at 141 k-points) to 47 s (bands at 305 k-points) on 16 vCPUs (AMD EPYC), summing to 1.9 min.", "BoltzTraP2, band interpolation and Boltzmann transport (9 atoms, 20 bands, 676 irreducible k-points): 21 s on 4 vCPUs (Intel Xeon).", "BoltzTraP2, band interpolation and search for valleys (9 atoms, 20 bands, 676 irreducible k-points): 8 s on 4 vCPUs (Intel Xeon).", "Together these used 32 vCPU-minutes."]}}